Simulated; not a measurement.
{"formula": "AgGaO2", "space_group": "R-3m", "property": "refractive index and optical absorption", "method": {"name": "r²SCAN by independent particles, moved to HSE06's gap, without excitons, local fields, phonons or spin–orbit coupling", "program": "dft", "known_error": "In our tests on 54 crystals with direct gaps over 1.2 eV, it missed the refractive index measured below the gap by 3% on average, while Abbe numbers were about a quarter too high, and absorption near the edge was often only half the measured."}, "notes": ["The onsets share the error of HSE06's gap. In our tests on 80 compounds of Cu or Ag, HSE06 missed the measured gap by 0.35 eV on average, and was usually too narrow.", "The remaining notes are on the crystal's structure and ground state.", "r²SCAN puts Cu's and Ag's filled d levels too high, so such a compound's gap is typically 0.8 to 1.5 eV too narrow, and can close."], "caution": "Some of these results are doubtful; see the notes after them.", "structure": {"cell": {"a": 2.984, "c": 18.626}, "sites": [["Ag", "3a", 0, 0, 0], ["Ga", "3b", 0, 0, 0.5], ["O", "6c", 0, 0, 0.1128]], "relaxed_in": "r²SCAN", "starting_structure": "a calculated one from the Open Quantum Materials Database"}, "values": {"refractive_index_at_long_wavelengths": 2.23, "electronic_permittivity": 4.96, "refractive_index_at_589_nm": 2.31, "refractive_index_at_589_nm_by_polarisation": {"across c": 2.35, "along c": 2.23}, "birefringence_at_long_wavelengths": 0.091, "birefringence_at_589_nm": 0.117, "abbe_number": null, "onset_of_direct_absorption_at_1_per_μm_eV": 4.02, "onset_above_band_gap_eV": 2.0, "onset_of_direct_absorption_at_10_per_μm_eV": 4.51, "direct_absorption_at_589_nm_per_μm": 0, "efficiency_of_an_ideal_solar_cell_0.5_μm_thick_by_direct_absorption_percent": 0.2}, "ground_state": {"method": "r²SCAN", "program": "dft", "energy_above_hull_meV_per_atom": 0, "magnetic_order": "none"}, "notes_on_the_results": {"notes": ["Every transition is moved up by 1.10 eV, which makes the least direct gap 3.42 eV, as in HSE06. The band gap in HSE06 is 2.02 eV, and without phonons nothing is absorbed between the two.", "The transition across r²SCAN's least direct gap, at Γ, is forbidden or nearly so: its Kane energy 2|p|²/m is under 0.01 eV. The first transition at that point whose mean Kane energy is 1 eV or more lies 0.85 eV higher.", "Direct absorption that is under 1 per μm, but can still matter in a thick piece, begins at the least direct gap of 3.42 eV.", "Some polarisation reaches 1 per μm at 3.89 eV, and at 4.43 eV all of them do, a spread of 0.54 eV. By axis, it is first reached at 3.89 eV across c and 4.43 eV along c.", "Up to 10 eV, the mean ε₂, smoothed, has a peak of 9.3 at 5.8 eV.", "The mean index rises by 0.0687 from 656 to 486 nm, for an Abbe number of 19.1, which doesn't count, since the crystal absorbs at or near those wavelengths.", "Sunlight (AM1.5G) offers 14.2 mA/cm² above the band gap of 2.02 eV, of which a film 500 nm thick on a mirror, with no reflection at its front, absorbs 0.2. With only the radiative loss of a perfect absorber with that gap, a film's efficiency would be 0.2%. That counts only direct absorption. With so indirect a gap a real film also absorbs with a phonon's help, as silicon does, and could be far more efficient."]}, "run_times": {"this_property": ["HSE06 single point (4 atoms, 432 k-points): 13 s on 16 vCPUs (AMD EPYC).", "r²SCAN single point with independent-particle optics, 2 runs (4 atoms, 432 k-points): 3 s (1 k-point for the optics, 7 empty bands) and 27 s (12 empty bands) on 4 vCPUs (AMD EPYC).", "Together these used 5.5 vCPU-minutes."]}}